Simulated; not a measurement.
{"title": "On SrF₂(111), one Sr atom takes 2 dmae in exchange for the surface's halide", "sort": "ligand exchange", "process": "A model of a step in thermal atomic layer etching. Materials and reagents are varied systematically, so this pair needn't be a known or workable etch.", "surface": "SrF₂(111). The reacting atom is one of the top Sr atoms, chosen for its low coordination. It starts with 7 F as neighbours, of which no F is terminal.", "notation": "Each energy is that of its equation's right side less the left, so it's negative where energy is released. What isn't in square brackets is a gas. dmae is 2-dimethylaminoethoxide.", "series": [{"series": "On fluorides and fluorinated surfaces, a metal atom takes 2 dmae in exchange for the surface's halide", "what_changes": "the surface", "here": "SrF₂(111)"}, {"series": "On the (111) face of a fluorite difluoride, a metal atom takes 2 dmae in exchange for the surface's halide", "what_changes": "the compound", "here": "SrF₂"}, {"series": "On SrF₂(111), one Sr atom takes 2 of an anionic ligand in exchange for the surface's halide", "what_changes": "the ligand", "here": "dmae"}, {"series": "On SrF₂(111), one Sr atom takes one dmae after another", "what_changes": "their number", "here": 2}, {"series": "On fluorides and fluorinated surfaces, a metal atom takes as many dmae as its valence", "what_changes": "the surface", "here": "SrF₂(111)"}], "method": {"slab": "The slab was cut from the crystal, at r²SCAN+rVV10's lattice, as a stoichiometric and nonpolar one whose ending the learned potential PET-MAD chose. Both its sides were relaxed in r²SCAN+rVV10 before its lowest atoms were held. For this record DFT relaxed all but the 18 held atoms of the slab's 81 (Sr₂₇F₅₄), in a periodic cell of 12.23 by 12.23 Å at 60° (1.29 nm²) that is 27.5 Å high.", "dft": "Plane-wave PAW DFT in our DFT code, with a cutoff of 570 eV (around which the plane waves fade out), the Γ point alone, Gaussian smearing of 0.02 eV and a dipole correction. Each gas is one molecule in a box, at the same cutoff. Structures were converged on r²SCAN+rVV10's own forces, to 0.03 eV/Å unless a doubt says otherwise, by our optimiser, in which a learned potential only chooses the next point. Each energy is then a single point with a search for lower electronic states, magnetic ones included. The values in HSE06-D3(BJ), rev-vdW-DF2, RPBE and ωB97M-V are such single points on r²SCAN+rVV10's structures, and not those methods' own minima or saddles. RPBE has no dispersion term, so can put a state that dispersion binds, as it does a large adsorbed molecule, far too high.", "search": "Each changed surface was searched with the potential PET-MAD-S 1.6, learned from r²SCAN without spin, with D3(BJ) added, in 144 to 528 relaxations from random starts, short hot dynamics, ligands placed anew and hops of anions. Only forms in which every ligand is whole and bonded to the reacting atom, and no other metal atom has moved by over 1.6 Å, were counted. Those counts include a deeper search, from new starts and with more moves of anions, for the surface with 2 dmae on its Sr atom and 2 F fewer and the surface without its Sr atom and 2 F. The vacancy was also searched without the limit on moves, which gained 0.1 eV at most. Molecules' shapes and spins were searched with the learned potential OrbMol-v2. DFT relaxed the lowest one or few of each, and its own lowest is given. A lower form may exist.", "crystal": "The bulk crystal is SrF₂ in the space group Fm-3m, relaxed in r²SCAN+rVV10, with a 6×6×6 mesh of k-points."}, "known_errors": ["This sort missed our check against the temperatures at which chlorosilanes and TiCl₄ begin to etch fluoride powders, which tests only an order. Over 17 cases, the energy of an atom's whole removal from one flat face in r²SCAN+rVV10 put 28 of 38 like pairs (74%) in the measured order, where the mark was 75% and chance gives 50%. Those cases rest on seven slabs, and no other ligand or sort of surface was tested.", "A search with twice the effort and another seed led DFT to a form of one of the changed surfaces over 0.1 eV lower in 11 of 46 repeated cases (by up to 1.33 eV). Those repeats were made without any deeper search. On halides, slabs with 1.5 to 2.1 times the atoms changed 12 cases' energies by 0.076 eV on average (2.1% of their mean size), and by at most 0.22. VASP, on the same structures and where it found the same total moments, changed 26 cases' energies by 0.035 eV on average (1.3% of their mean size), and by at most 0.18. A finer k-mesh changed 24 cases' energies by 0.007 eV on average (0.2% of their mean size), and by at most 0.08.", "With two or more ligands on the atom, one search alone can miss a far lower form. ", "Molecules and crystals passed our check of the changes between like cases, against measured or tabulated enthalpies, which include the vibrations that these energies lack. r²SCAN+rVV10's mean errors, with their shares of the enthalpies' mean size, were 0.17 eV (5%) for 19 sublimations of halides, 0.10 eV (9%) for 13 gaseous dimers and adducts, 0.31 eV (33%) for 9 gas reactions that each exchange two to four F for Cl (half of it from InF₃ alone) and 0.33 eV (35%) for 4 reactions that form gaseous acetylacetonates. In the first two groups its values mostly lie above the enthalpies. On r²SCAN+rVV10's structures the four shares were 4, 8, 50 and 52% in HSE06-D3(BJ); 11, 10, 39 and 46% in rev-vdW-DF2; 43, 42, 41 and 53% in RPBE; 4, 5, 35 and 24% in ωB97M-V.", "Energies are electronic ones, extrapolated to no smearing, with no zero-point, thermal or entropy terms and no spin–orbit coupling. They hold for this slab and coverage, and the slab's size wasn't varied for this case.", "These are differences between minima. No barrier was calculated, nor any decomposition of the ligands, and each gas is the one written molecule, though some would condense or form larger ones."], "doubts": ["Some of these results are doubtful; see the notes after them."], "values": [{"quantity": "energy to take up the last ligand from its acid", "definition": "[the surface with 1 dmae on its Sr atom and 1 F fewer] + Hdmae → [the surface with 2 dmae on its Sr atom and 2 F fewer] + HF", "eV": {"r²SCAN+rVV10": 0.32, "HSE06-D3(BJ)": 0.18, "rev-vdW-DF2": 0.35, "RPBE": 1.16, "ωB97M-V": 0.28}, "agreement": "The 4 methods with dispersion agree on the sign, and span 0.17 eV, or 53% of r²SCAN+rVV10's value. RPBE, without dispersion, has the same sign as r²SCAN+rVV10."}, {"quantity": "energy for the atom to leave with its ligands", "definition": "[the surface with 2 dmae on its Sr atom and 2 F fewer] → [the surface without its Sr atom and 2 F] + Sr(dmae)₂", "eV": {"r²SCAN+rVV10": 6.7, "HSE06-D3(BJ)": 6.86, "rev-vdW-DF2": 6.11, "RPBE": 4.0, "ωB97M-V": 6.87}, "agreement": "The 4 methods with dispersion agree on the sign, and span 0.76 eV, or 11% of r²SCAN+rVV10's value. RPBE, without dispersion, has the same sign as r²SCAN+rVV10."}, {"quantity": "energy for the atom to leave as its plain halide", "definition": "[the starting surface] → [the surface without its Sr atom and 2 F] + SrF₂", "eV": {"r²SCAN+rVV10": 6.8, "HSE06-D3(BJ)": 6.65, "rev-vdW-DF2": 6.22, "RPBE": 5.05, "ωB97M-V": 6.88}, "agreement": "The 4 methods with dispersion agree on the sign, and span 0.66 eV, or 10% of r²SCAN+rVV10's value. RPBE, without dispersion, has the same sign as r²SCAN+rVV10."}, {"quantity": "energy of the whole removal from this site", "definition": "[the starting surface] + 2 Hdmae → [the surface without its Sr atom and 2 F] + Sr(dmae)₂ + 2 HF", "eV": {"r²SCAN+rVV10": 7.39, "HSE06-D3(BJ)": 7.25, "rev-vdW-DF2": 6.86, "RPBE": 6.19, "ωB97M-V": 7.49}, "agreement": "The 4 methods with dispersion agree on the sign, and span 0.63 eV, or 9% of r²SCAN+rVV10's value. RPBE, without dispersion, has the same sign as r²SCAN+rVV10."}, {"quantity": "energy of the whole removal from the bulk crystal", "definition": "[one Sr atom's share of the bulk crystal] + 2 Hdmae → Sr(dmae)₂ + 2 HF", "eV": {"r²SCAN+rVV10": 5.24, "HSE06-D3(BJ)": 5.18, "rev-vdW-DF2": 4.84, "RPBE": 4.43, "ωB97M-V": 5.25}, "agreement": "The 4 methods with dispersion agree on the sign, and span 0.41 eV, or 8% of r²SCAN+rVV10's value. RPBE, without dispersion, has the same sign as r²SCAN+rVV10."}], "states": {"about": "All of these are r²SCAN+rVV10's, unless a key names another method. An atom's number is its place in the cell, and a bonded neighbour is any atom within about 1.3 times the sum of the covalent radii. A slab's gap and edges are those of the whole thin slab at its k-points, surface states and underside included, so they aren't the material's own. Where a molecule has no bound empty level, its LUMO is a state of its box. The dipole is the whole cell's, and is positive where its positive end is on top. Numbers differ from state to state. Positions are those of the reacting atom, its ligands and their bonded neighbours, or of the atoms around a vacancy, with the vacuum along +z.", "each": [{"state": "the starting surface", "formula": "Sr₂₇F₅₄", "bonded_neighbours_Å": {"Sr21": "F45 2.47, F70 2.49, F71 2.49, F65 2.49, F43 2.50, F63 2.50, F44 2.50"}, "bonds_that_tie_it_to_the_surface_Å": {"Sr21": [2.47, 2.49, 2.49, 2.49, 2.5, 2.5, 2.5]}, "bader_charges_e": {"Sr21": 1.72}, "gap_eV": {"r²SCAN+rVV10": 7.2, "HSE06-D3(BJ)": 8.32}, "band_edges_from_the_vacuum_eV": {"r²SCAN+rVV10": {"highest_filled": -8.15, "lowest_empty": -0.95}, "HSE06-D3(BJ)": {"highest_filled": -9.22, "lowest_empty": -0.9}}, "dipole_e_Å": 0.0, "positions_Å": "Sr21 10.19 3.53 13.45; F43 10.19 1.17 12.61; F44 12.23 4.70 12.61; F45 10.19 3.53 10.98; F63 8.15 4.70 12.61; F65 12.23 2.35 14.26; F70 10.19 5.88 14.25; F71 8.15 2.35 14.26"}, {"state": "the surface with 1 dmae on its Sr atom and 1 F fewer", "formula": "Sr₂₇C₄H₁₀NOF₅₃", "other_starts_relaxed_by_dft_lie_higher_by_eV": [0.0, 0.0, 0.18], "bonded_neighbours_Å": {"Sr21": "F45 2.47, F65 2.48, F63 2.49, F44 2.50, F70 2.50, F43 2.50, O81 2.55"}, "bonds_that_tie_it_to_the_surface_Å": {"Sr21": [2.47, 2.48, 2.49, 2.5, 2.5, 2.5]}, "ligands'_bonds_to_metal_atoms_Å": ["dmae: O81–Sr19 2.62, O81–Sr21 2.55, O81–Sr24 2.54, N84–Sr19 2.76"], "rise_from_its_starting_place_Å": 0.0, "bader_charges_e": {"Sr21": 1.71, "O81": -1.3, "N84": -1.06, "sum over the ligands": -0.81}, "gap_eV": {"r²SCAN+rVV10": 4.96, "HSE06-D3(BJ)": 5.68}, "dipole_e_Å": 0.22}, {"state": "the surface with 2 dmae on its Sr atom and 2 F fewer", "formula": "Sr₂₇C₈H₂₀N₂O₂F₅₂", "other_starts_relaxed_by_dft_lie_higher_by_eV": [0.03, 0.06, 0.17], "bonded_neighbours_Å": {"Sr21": "F44 2.48, F62 2.48, F69 2.49, F43 2.49, F64 2.51, O96 2.54, O80 2.58, C97 3.20"}, "bonds_that_tie_it_to_the_surface_Å": {"Sr21": [2.48, 2.48, 2.49, 2.49, 2.51]}, "ligands'_bonds_to_metal_atoms_Å": ["dmae: O80–Sr19 2.64, O80–Sr21 2.58, O80–Sr24 2.56, N83–Sr19 2.75", "dmae: O96–Sr21 2.54, O96–Sr25 2.55, O96–Sr27 2.63, N99–Sr27 2.77"], "rise_from_its_starting_place_Å": 0.0, "bader_charges_e": {"Sr21": 1.7, "O80": -1.3, "N83": -1.06, "O96": -1.3, "N99": -1.06, "sum over the ligands": -1.63}, "gap_eV": {"r²SCAN+rVV10": 4.92, "HSE06-D3(BJ)": 5.58}, "band_edges_from_the_vacuum_eV": {"r²SCAN+rVV10": {"highest_filled": -5.53, "lowest_empty": -0.61}, "HSE06-D3(BJ)": {"highest_filled": -6.24, "lowest_empty": -0.66}}, "dipole_e_Å": 0.37, "positions_Å": "Sr19 6.10 3.55 13.53; Sr21 10.19 3.53 13.45; Sr24 8.16 -0.01 13.44; Sr25 14.26 3.54 13.44; Sr27 12.25 -0.01 13.53; F43 10.20 1.18 12.61; F44 10.19 3.53 10.97; F62 8.14 4.67 12.62; F64 12.23 4.71 12.59; F69 10.18 5.88 14.28; O80 8.20 2.30 14.54; C81 8.13 1.97 15.89; C82 6.77 2.26 16.52; N83 6.31 3.62 16.27; C84 7.27 4.62 16.75; C85 5.01 3.84 16.89; H86 8.32 0.89 16.08; H87 8.91 2.49 16.48; H88 6.02 1.58 16.10; H89 6.83 2.05 17.61; H90 8.20 4.56 16.19; H91 6.84 5.61 16.59; H92 7.49 4.49 17.82; H93 4.31 3.09 16.51; H94 5.05 3.78 17.99; H95 4.64 4.83 16.61; O96 12.22 2.43 14.50; C97 12.07 2.60 15.87; C98 11.72 1.31 16.59; N99 12.63 0.22 16.26; C100 14.00 0.52 16.65; C101 12.20 -1.03 16.89; H102 11.26 3.33 16.13; H103 12.98 3.04 16.34; H104 10.72 0.98 16.28; H105 11.68 1.49 17.68; H106 14.40 1.35 16.06; H107 14.62 -0.35 16.46; H108 14.08 0.79 17.72; H109 12.23 -0.97 17.99; H110 11.18 -1.25 16.57; H111 12.85 -1.84 16.57"}, {"state": "Hdmae", "formula": "C₄H₁₁NO", "bonded_neighbours_Å": {"H1": "O2 0.97"}, "bader_charges_e": {"H1": 0.57, "O2": -1.14, "N5": -1.05}}, {"state": "HF", "formula": "HF", "bonded_neighbours_Å": {"H1": "F2 0.92"}, "bader_charges_e": {"H1": 0.72, "F2": -0.72}}, {"state": "the surface without its Sr atom and 2 F", "formula": "Sr₂₆F₅₂", "other_starts_relaxed_by_dft_lie_higher_by_eV": [0.28, 0.48], "bonded_neighbours_Å": {"F62": "Sr20 2.35, Sr19 2.44, Sr18 2.46", "F42": "Sr26 2.36, Sr23 2.44, Sr8 2.46", "F43": "Sr21 2.41, Sr24 2.41, Sr9 2.51", "F44": "Sr9 2.38, Sr18 2.38, Sr8 2.38", "F68": "Sr19 2.34, Sr23 2.34", "Sr20": "F62 2.35, F50 2.39, F51 2.41, F69 2.43, F52 2.46, F65 2.49", "Sr26": "F42 2.36, F50 2.38, F53 2.41, F63 2.43, F56 2.46, F65 2.48", "Sr24": "F58 2.36, F61 2.40, F43 2.41, F67 2.44, F56 2.46, F64 2.47"}, "gap_eV": {"r²SCAN+rVV10": 5.98, "HSE06-D3(BJ)": 7.01}, "dipole_e_Å": 0.24, "positions_Å": "Sr20 8.00 7.05 13.36; Sr24 8.29 14.25 13.37; Sr26 6.03 10.44 13.36; F42 4.12 11.61 12.62; F43 6.28 15.40 12.67; F44 10.20 3.54 10.73; F62 8.04 4.81 12.62; F68 7.66 2.07 14.63"}, {"state": "Sr(dmae)₂", "formula": "SrC₈H₂₀N₂O₂", "other_starts_relaxed_by_dft_lie_higher_by_eV": [0.0], "bonded_neighbours_Å": {"Sr1": "O2 2.26, O18 2.26, N5 2.67, N21 2.67, C19 3.25, C3 3.25"}, "bader_charges_e": {"Sr1": 1.6, "O2": -1.29, "N5": -1.08, "O18": -1.29, "N21": -1.08}, "homo_lumo_gap_eV": {"r²SCAN+rVV10": 3.67, "HSE06-D3(BJ)": 4.16}, "positions_Å": "Sr1 9.30 10.37 7.99; O2 10.35 9.15 9.58; C3 10.03 7.86 9.92; C4 9.32 7.12 8.77; N5 8.24 7.93 8.19; C6 7.71 7.31 6.99; C7 7.15 8.14 9.15; H8 9.39 7.81 10.82; H9 10.92 7.25 10.18; H10 8.95 6.14 9.10; H11 10.05 6.95 7.97; H12 6.94 7.96 6.55; H13 8.51 7.17 6.26; H14 7.26 6.33 7.19; H15 6.41 8.82 8.72; H16 6.67 7.19 9.43; H17 7.55 8.60 10.06; O18 7.23 11.24 7.78; C19 6.69 12.22 8.56; C20 7.79 13.10 9.19; N21 8.86 12.29 9.80; C22 9.98 13.13 10.21; C23 8.37 11.53 10.95; H24 6.06 11.82 9.38; H25 6.03 12.91 8.00; H26 7.36 13.81 9.93; H27 8.25 13.70 8.40; H28 10.78 12.50 10.61; H29 10.36 13.69 9.35; H30 9.69 13.86 10.98; H31 9.16 10.88 11.31; H32 8.03 12.20 11.76; H33 7.53 10.91 10.64"}, {"state": "SrF₂", "formula": "SrF₂", "bonded_neighbours_Å": {"Sr1": "F3 2.11, F2 2.11"}, "bader_charges_e": {"Sr1": 1.68, "F3": -0.84}}]}, "notes_on_the_results": {"doubts": ["In the surface with 2 dmae on its Sr atom and 2 F fewer the ligands come within 2.8 Å of their periodic images, so its energy is that of a crowded layer."]}, "run_times": ["r²SCAN+rVV10 relaxation in our DFT code, with the learned potential PET-MAD choosing the steps, 15 runs (78 to 111 atoms): 25 to 128 s each on 16 vCPUs (AMD EPYC, Intel Xeon).", "r²SCAN+rVV10 single point in our DFT code, with a search for lower electronic states, 15 runs (78 to 111 atoms): 33 to 178 s each on 16 vCPUs (AMD EPYC, AMD EPYC 9755, Intel Xeon, Intel Xeon Platinum 8375C).", "search for low forms with the learned potential PET-MAD and D3(BJ), 7 runs (78 to 111 atoms): 954 to 2,594 s each on 16 vCPUs (AMD EPYC, Intel Xeon).", "search for low forms with the learned potential PET-MAD and D3(BJ) (81 atoms): 1,567 s on 32 vCPUs (AMD EPYC).", "rev-vdW-DF2 single point in our DFT code, with a search for lower electronic states, 5 runs (78 to 111 atoms): 29 to 74 s each on 16 vCPUs (AMD EPYC, AMD EPYC 9755).", "RPBE single point in our DFT code, with a search for lower electronic states, 5 runs (78 to 111 atoms): 20 to 49 s each on 16 vCPUs (AMD EPYC, AMD EPYC 9755).", "HSE06-D3(BJ) single point in our DFT code, with a search for lower electronic states, 3 runs (78 to 81 atoms): 13 to 14 s each on one H200.", "ωB97M-V single point in our DFT code, with a search for lower electronic states, 2 runs (78 to 81 atoms): 20 to 23 s each on one H200.", "HSE06-D3(BJ) single point in our DFT code, with a search for lower electronic states, 2 runs (96 to 111 atoms): 14 s each on one H100.", "ωB97M-V single point in our DFT code, with a search for lower electronic states, 3 runs (78 to 111 atoms): 22 to 35 s each on one H100.", "search for a molecule's low forms with the learned potential OrbMol-v2, 4 runs (2 to 33 atoms): 8 to 95 s each on 8 vCPUs (AMD EPYC, Intel Xeon).", "r²SCAN+rVV10 relaxation of a molecule in our DFT code, with the learned potential OrbMol-v2 choosing the steps, 5 runs (2 to 33 atoms): 12 to 100 s each on 16 vCPUs (AMD EPYC, Intel Xeon).", "r²SCAN+rVV10 single point of a molecule in our DFT code, with a search for lower electronic states, 3 runs (2 to 17 atoms): 29 to 51 s each on 8 vCPUs (AMD EPYC).", "rev-vdW-DF2 single point of a molecule in our DFT code, with a search for lower electronic states, 3 runs (2 to 17 atoms): 18 to 31 s each on 8 vCPUs (AMD EPYC).", "RPBE single point of a molecule in our DFT code, with a search for lower electronic states, 3 runs (2 to 17 atoms): 9 to 18 s each on 8 vCPUs (AMD EPYC).", "HSE06-D3(BJ) single point of a molecule in our DFT code, with a search for lower electronic states (17 atoms): 17 s on one H200.", "ωB97M-V single point of a molecule in our DFT code, with a search for lower electronic states (17 atoms): 19 s on one H200.", "HSE06-D3(BJ) single point of a molecule in our DFT code, with a search for lower electronic states, 2 runs (2 to 3 atoms): 19 to 25 s each on 8 vCPUs (AMD EPYC).", "ωB97M-V single point of a molecule in our DFT code, with a search for lower electronic states, 2 runs (2 to 3 atoms): 66 to 75 s each on 8 vCPUs (AMD EPYC).", "r²SCAN+rVV10 single point of a molecule in our DFT code, with a search for lower electronic states, 2 runs (33 atoms): 77 to 82 s each on 16 vCPUs (AMD EPYC, Intel Xeon).", "rev-vdW-DF2 single point of a molecule in our DFT code, with a search for lower electronic states (33 atoms): 57 s on 16 vCPUs (Intel Xeon 6975P-C).", "RPBE single point of a molecule in our DFT code, with a search for lower electronic states (33 atoms): 26 s on 16 vCPUs (Intel Xeon 6975P-C).", "HSE06-D3(BJ) single point of a molecule in our DFT code, with a search for lower electronic states (33 atoms): 15 s on one H100.", "ωB97M-V single point of a molecule in our DFT code, with a search for lower electronic states (33 atoms): 20 s on one H100.", "r²SCAN+rVV10 single point of the bulk crystal in our DFT code, with a search for lower electronic states (3 atoms): 4 s on 16 vCPUs (AMD EPYC).", "rev-vdW-DF2 single point of the bulk crystal in our DFT code, with a search for lower electronic states (3 atoms): 4 s on 16 vCPUs (AMD EPYC).", "RPBE single point of the bulk crystal in our DFT code, with a search for lower electronic states (3 atoms): 3 s on 16 vCPUs (AMD EPYC).", "HSE06-D3(BJ) single point of the bulk crystal in our DFT code, with a search for lower electronic states (3 atoms): 30 s on 16 vCPUs (AMD EPYC).", "ωB97M-V single point of the bulk crystal in our DFT code, with a search for lower electronic states (3 atoms): 18 s on one H200."]}